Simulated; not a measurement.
{"material": "amorphous CaMgO₂ on GaN", "family": "amorphous insulators on GaN and silicon carbide", "design": {"channel": "GaN", "host": "Ca", "guest": "Mg", "share": 0.5, "nitrogen": 0}, "what": "one periodic stack of amorphous CaMgO₂ and GaN(0001), with two interfaces", "formula": "Ca32Ga120Mg32H18N120O73", "method": "Quenched from the melt with the learned potential PET-MAD, and partly relaxed in r²SCAN with the channel's inner planes held. The barriers use this stack's line-up, HSE06 edges for the channel, and dielectric-dependent PBE0 edges for the vibrating glass. The channel is two mirrored halves, whose backs are capped with hydrogen and face each other across a gap.", "check_against_measurements": {"summary": "Barriers for holes were compared with 18 photoemission values from three groups, mostly of simple oxides on GaN. A change of insulator within one group's values was 0.63 eV off, against 1.03 eV for predicting no change, but among the metal oxides alone it was hardly better than predicting no change. Barriers for electrons failed the same check (1.6 eV off, no better than no change), and oxynitrides, the interface's own dipole and the other properties are unchecked.", "properties": {"barrier for holes": {"bar": "missed, with an error in a change of 0.63 eV, where 0.5 was allowed and predicting no change gives 1.03", "least_change_taken_as_resolved": "0.65 eV"}}, "failed": {"barrier for electrons": "an error in a change of 1.63 eV, against a bar of 0.50 and 1.60 for predicting no change"}}, "known_limit": "Against 12 measured cases on GaN and SiC, ten of this method's conduction edges were within about 0.8 eV, as often high as low. MgO's was about 3 eV too low, and that of an oxide of Al and Ti 1.5 eV too high. So a change in the barrier for electrons between insulators was no better than predicting none.", "caveats": ["By our own rule, a cell is partly crystallised if its cations' strongest Bragg peak is over half a perfect crystal's. Glassy ones have 0.15 to 0.4 of it, and some lie between.", "The hybrid's gaps of these glasses can miss those of real films by about 2 eV either way. Silica's is 9.9 eV against a measured 8.9 (Afanas'ev and Stesmans, 2000), and MgO's barriers on GaN are 2.3 eV for holes and 0.1 for electrons, against a measured 1.2 and 2.8 (Supardan and colleagues, 2019)."], "against_photoemission": "This very pair wasn't compared. In the check's MgO on GaN, the insulator's conduction edge over the channel's valence edge is 2.91 eV below one group's measured value, and the barrier for holes is 1.12 eV above one group's measured value. This design may miss by another amount.", "quench_ps": 13.8, "partly_crystallised": false, "strongest_bragg_peak_of_the_cations": 0.214, "barriers_ev": {"electrons": 0.505, "holes": 1.615}, "r2scan_gap_at_one_k_point_ev": 2.044, "largest_force_left_ev_angstrom": 0.336, "structure_from_learned_potential": {"lattice_angstrom": [[9.567, 5.524, 0.0], [-9.567, 5.524, 0.0], [0.0, 0.0, 50.44]], "sites_fractional": [["Ga", 0.9968, 0.4982, 0.5559], ["Ga", 0.1679, 0.8326, 0.5558], ["Ga", 0.999, 0.996, 0.5558], ["Ga", 0.1631, 0.3336, 0.5573], ["Ga", 0.3304, 0.6665, 0.5577], ["Ga", 0.34, 0.1664, 0.5565], ["Ga", 0.4972, 0.5006, 0.5566], ["Ga", 0.6597, 0.8292, 0.5565], ["Ga", 0.4992, 0.0008, 0.5545], ["Ga", 0.6726, 0.3331, 0.5549], ["Ga", 0.8328, 0.6662, 0.5573], ["Ga", 0.8303, 0.1618, 0.5568], ["N", 0.1653, 0.6642, 0.5436], ["N", 0.3314, 0.9995, 0.5426], ["N", 0.1693, 0.1673, 0.545], ["N", 0.33, 0.4999, 0.5442], ["N", 0.4955, 0.83, 0.5432], ["N", 0.5027, 0.3349, 0.5438], ["N", 0.6656, 0.6658, 0.544], ["N", 0.8306, 0.9957, 0.5439], ["N", 0.6685, 0.1652, 0.5426], ["N", 0.8345, 0.5027, 0.5428], ["N", 0.9999, 0.8308, 0.5433], ["N", 0.9961, 0.3298, 0.5437], ["Ga", 0.1669, 0.6663, 0.505], ["Ga", 0.3328, 0.0, 0.5044], ["Ga", 0.1674, 0.1671, 0.5055], ["Ga", 0.3328, 0.5003, 0.5053], ["Ga", 0.4992, 0.8323, 0.5048], ["Ga", 0.5003, 0.3337, 0.505], ["Ga", 0.6669, 0.6666, 0.5052], ["Ga", 0.8327, 0.9995, 0.505], ["Ga", 0.6674, 0.1666, 0.5043], ["Ga", 0.8339, 0.5009, 0.5046], ["Ga", 0.9998, 0.8326, 0.5049], ["Ga", 0.9994, 0.3327, 0.505], ["N", 0.0, 0.5, 0.4921], ["N", 0.1667, 0.8333, 0.4921], ["N", 0.0, 0.0, 0.4921], ["N", 0.1667, 0.3333, 0.4921], ["N", 0.3333, 0.6667, 0.4921], ["N", 0.3333, 0.1667, 0.4921], ["N", 0.5, 0.5, 0.4921], ["N", 0.6667, 0.8333, 0.4921], ["N", 0.5, 0.0, 0.4921], ["N", 0.6667, 0.3333, 0.4921], ["N", 0.8333, 0.6667, 0.4921], ["N", 0.8333, 0.1667, 0.4921], ["Ga", 0.0, 0.5, 0.4533], ["Ga", 0.1667, 0.8333, 0.4533], ["Ga", 0.0, 0.0, 0.4533], ["Ga", 0.1667, 0.3333, 0.4533], ["Ga", 0.3333, 0.6667, 0.4533], ["Ga", 0.3333, 0.1667, 0.4533], ["Ga", 0.5, 0.5, 0.4533], ["Ga", 0.6667, 0.8333, 0.4533], ["Ga", 0.5, 0.0, 0.4533], ["Ga", 0.6667, 0.3333, 0.4533], ["Ga", 0.8333, 0.6667, 0.4533], ["Ga", 0.8333, 0.1667, 0.4533], ["N", 0.1667, 0.6667, 0.4406], ["N", 0.3333, 1.0, 0.4406], ["N", 0.1667, 0.1667, 0.4406], ["N", 0.3333, 0.5, 0.4406], ["N", 0.5, 0.8333, 0.4406], ["N", 0.5, 0.3333, 0.4406], ["N", 0.6667, 0.6667, 0.4406], ["N", 0.8333, 1.0, 0.4406], ["N", 0.6667, 0.1667, 0.4406], ["N", 0.8333, 0.5, 0.4406], ["N", 0.0, 0.8333, 0.4406], ["N", 1.0, 0.3333, 0.4406], ["Ga", 0.1667, 0.6667, 0.4018], ["Ga", 0.3333, 1.0, 0.4018], ["Ga", 0.1667, 0.1667, 0.4018], ["Ga", 0.3333, 0.5, 0.4018], ["Ga", 0.5, 0.8333, 0.4018], ["Ga", 0.5, 0.3333, 0.4018], ["Ga", 0.6667, 0.6667, 0.4018], ["Ga", 0.8333, 1.0, 0.4018], ["Ga", 0.6667, 0.1667, 0.4018], ["Ga", 0.8333, 0.5, 0.4018], ["Ga", 0.0, 0.8333, 0.4018], ["Ga", 1.0, 0.3333, 0.4018], ["N", 0.0, 0.5, 0.3891], ["N", 0.1667, 0.8333, 0.3891], ["N", 0.0, 0.0, 0.3891], ["N", 0.1667, 0.3333, 0.3891], ["N", 0.3333, 0.6667, 0.3891], ["N", 0.3333, 0.1667, 0.3891], ["N", 0.5, 0.5, 0.3891], ["N", 0.6667, 0.8333, 0.3891], ["N", 0.5, 0.0, 0.3891], ["N", 0.6667, 0.3333, 0.3891], ["N", 0.8333, 0.6667, 0.3891], ["N", 0.8333, 0.1667, 0.3891], ["Ga", 0.0, 0.5, 0.3503], ["Ga", 0.1667, 0.8333, 0.3503], ["Ga", 0.0, 0.0, 0.3503], ["Ga", 0.1667, 0.3333, 0.3503], ["Ga", 0.3333, 0.6667, 0.3503], ["Ga", 0.3333, 0.1667, 0.3503], ["Ga", 0.5, 0.5, 0.3503], ["Ga", 0.6667, 0.8333, 0.3503], ["Ga", 0.5, 0.0, 0.3503], ["Ga", 0.6667, 0.3333, 0.3503], ["Ga", 0.8333, 0.6667, 0.3503], ["Ga", 0.8333, 0.1667, 0.3503], ["N", 0.1667, 0.6667, 0.3376], ["N", 0.3333, 1.0, 0.3376], ["N", 0.1667, 0.1667, 0.3376], ["N", 0.3333, 0.5, 0.3376], ["N", 0.5, 0.8333, 0.3376], ["N", 0.5, 0.3333, 0.3376], ["N", 0.6667, 0.6667, 0.3376], ["N", 0.8333, 1.0, 0.3376], ["N", 0.6667, 0.1667, 0.3376], ["N", 0.8333, 0.5, 0.3376], ["N", 0.0, 0.8333, 0.3376], ["N", 1.0, 0.3333, 0.3376], ["H", 0.3333, 1.0, 0.3174], ["H", 0.1667, 0.1667, 0.3174], ["H", 0.3333, 0.5, 0.3174], ["H", 0.5, 0.8333, 0.3174], ["H", 0.6667, 0.6667, 0.3174], ["H", 0.6667, 0.1667, 0.3174], ["H", 0.8333, 0.5, 0.3174], ["H", 0.0, 0.8333, 0.3174], ["H", 1.0, 0.3333, 0.3174], ["Ga", 0.001, 0.5072, 0.9973], ["Ga", 0.1704, 0.8375, 0.9997], ["Ga", 0.9987, 0.0019, 0.0001], ["Ga", 0.1691, 0.3332, 0.0011], ["Ga", 0.3357, 0.6689, 0.9984], ["Ga", 0.3322, 0.1665, 0.0003], ["Ga", 0.499, 0.496, 0.9996], ["Ga", 0.6642, 0.8352, 0.9995], ["Ga", 0.4991, 0.0004, 0.9979], ["Ga", 0.6704, 0.3384, 0.9994], ["Ga", 0.8335, 0.6678, 0.9986], ["Ga", 0.8332, 0.1695, 0.0075], ["N", 0.1691, 0.6685, 0.012], ["N", 0.3368, 0.0023, 0.0129], ["N", 0.1655, 0.1656, 0.0135], ["N", 0.3353, 0.5022, 0.0129], ["N", 0.4993, 0.8362, 0.0122], ["N", 0.5006, 0.3324, 0.013], ["N", 0.6665, 0.6681, 0.0119], ["N", 0.8313, 0.0005, 0.0132], ["N", 0.6651, 0.1677, 0.0128], ["N", 0.8362, 0.5035, 0.0124], ["N", 0.9989, 0.8346, 0.0125], ["N", 0.0004, 0.3387, 0.0124], ["Ga", 0.1674, 0.6671, 0.0507], ["Ga", 0.3337, 0.0, 0.0512], ["Ga", 0.1669, 0.1663, 0.0517], ["Ga", 0.3346, 0.5014, 0.0512], ["Ga", 0.4993, 0.8336, 0.0509], ["Ga", 0.4998, 0.3333, 0.0513], ["Ga", 0.6669, 0.6664, 0.0508], ["Ga", 0.8331, 0.9979, 0.0523], ["Ga", 0.6637, 0.1665, 0.0519], ["Ga", 0.8343, 0.5008, 0.0509], ["Ga", 0.9999, 0.8328, 0.051], ["Ga", 0.0022, 0.3368, 0.0519], ["N", 0.0, 0.5, 0.0642], ["N", 0.1667, 0.8333, 0.0642], ["N", 0.0, 0.0, 0.0642], ["N", 0.1667, 0.3333, 0.0642], ["N", 0.3333, 0.6667, 0.0642], ["N", 0.3333, 0.1667, 0.0642], ["N", 0.5, 0.5, 0.0642], ["N", 0.6667, 0.8333, 0.0642], ["N", 0.5, 0.0, 0.0642], ["N", 0.6667, 0.3333, 0.0642], ["N", 0.8333, 0.6667, 0.0642], ["N", 0.8333, 0.1667, 0.0642], ["Ga", 0.0, 0.5, 0.103], ["Ga", 0.1667, 0.8333, 0.103], ["Ga", 0.0, 0.0, 0.103], ["Ga", 0.1667, 0.3333, 0.103], ["Ga", 0.3333, 0.6667, 0.103], ["Ga", 0.3333, 0.1667, 0.103], ["Ga", 0.5, 0.5, 0.103], ["Ga", 0.6667, 0.8333, 0.103], ["Ga", 0.5, 0.0, 0.103], ["Ga", 0.6667, 0.3333, 0.103], ["Ga", 0.8333, 0.6667, 0.103], ["Ga", 0.8333, 0.1667, 0.103], ["N", 0.1667, 0.6667, 0.1157], ["N", 0.3333, 1.0, 0.1157], ["N", 0.1667, 0.1667, 0.1157], ["N", 0.3333, 0.5, 0.1157], ["N", 0.5, 0.8333, 0.1157], ["N", 0.5, 0.3333, 0.1157], ["N", 0.6667, 0.6667, 0.1157], ["N", 0.8333, 1.0, 0.1157], ["N", 0.6667, 0.1667, 0.1157], ["N", 0.8333, 0.5, 0.1157], ["N", 0.0, 0.8333, 0.1157], ["N", 1.0, 0.3333, 0.1157], ["Ga", 0.1667, 0.6667, 0.1545], ["Ga", 0.3333, 1.0, 0.1545], ["Ga", 0.1667, 0.1667, 0.1545], ["Ga", 0.3333, 0.5, 0.1545], ["Ga", 0.5, 0.8333, 0.1545], ["Ga", 0.5, 0.3333, 0.1545], ["Ga", 0.6667, 0.6667, 0.1545], ["Ga", 0.8333, 1.0, 0.1545], ["Ga", 0.6667, 0.1667, 0.1545], ["Ga", 0.8333, 0.5, 0.1545], ["Ga", 0.0, 0.8333, 0.1545], ["Ga", 1.0, 0.3333, 0.1545], ["N", 0.0, 0.5, 0.1672], ["N", 0.1667, 0.8333, 0.1672], ["N", 0.0, 0.0, 0.1672], ["N", 0.1667, 0.3333, 0.1672], ["N", 0.3333, 0.6667, 0.1672], ["N", 0.3333, 0.1667, 0.1672], ["N", 0.5, 0.5, 0.1672], ["N", 0.6667, 0.8333, 0.1672], ["N", 0.5, 0.0, 0.1672], ["N", 0.6667, 0.3333, 0.1672], ["N", 0.8333, 0.6667, 0.1672], ["N", 0.8333, 0.1667, 0.1672], ["Ga", 0.0, 0.5, 0.206], ["Ga", 0.1667, 0.8333, 0.206], ["Ga", 0.0, 0.0, 0.206], ["Ga", 0.1667, 0.3333, 0.206], ["Ga", 0.3333, 0.6667, 0.206], ["Ga", 0.3333, 0.1667, 0.206], ["Ga", 0.5, 0.5, 0.206], ["Ga", 0.6667, 0.8333, 0.206], ["Ga", 0.5, 0.0, 0.206], ["Ga", 0.6667, 0.3333, 0.206], ["Ga", 0.8333, 0.6667, 0.206], ["Ga", 0.8333, 0.1667, 0.206], ["N", 0.1667, 0.6667, 0.2187], ["N", 0.3333, 1.0, 0.2187], ["N", 0.1667, 0.1667, 0.2187], ["N", 0.3333, 0.5, 0.2187], ["N", 0.5, 0.8333, 0.2187], ["N", 0.5, 0.3333, 0.2187], ["N", 0.6667, 0.6667, 0.2187], ["N", 0.8333, 1.0, 0.2187], ["N", 0.6667, 0.1667, 0.2187], ["N", 0.8333, 0.5, 0.2187], ["N", 0.0, 0.8333, 0.2187], ["N", 1.0, 0.3333, 0.2187], ["H", 0.3333, 1.0, 0.2389], ["H", 0.1667, 0.1667, 0.2389], ["H", 0.3333, 0.5, 0.2389], ["H", 0.5, 0.8333, 0.2389], ["H", 0.6667, 0.6667, 0.2389], ["H", 0.6667, 0.1667, 0.2389], ["H", 0.8333, 0.5, 0.2389], ["H", 0.0, 0.8333, 0.2389], ["H", 1.0, 0.3333, 0.2389], ["Mg", 0.1461, 0.6566, 0.6094], ["Mg", 0.3487, 0.3682, 0.725], ["Ca", 0.5757, 0.7076, 0.8744], ["O", 0.6541, 0.1884, 0.6983], ["Mg", 0.8372, 0.2611, 0.6788], ["O", 0.8392, 0.6686, 0.594], ["O", 0.4949, 0.0049, 0.5901], ["O", 0.1769, 0.5195, 0.6491], ["O", 0.5809, 0.8568, 0.7045], ["Ca", 0.1648, 0.4832, 0.8791], ["O", 0.2224, 0.0369, 0.795], ["Mg", 0.9151, 0.8322, 0.7255], ["Mg", 0.6529, 0.4722, 0.8206], ["Mg", 0.3686, 0.0906, 0.8228], ["O", 0.7297, 0.6566, 0.728], ["O", 0.002, 0.653, 0.6361], ["O", 0.169, 0.853, 0.9639], ["O", 0.3556, 0.1065, 0.8624], ["Mg", 0.1452, 0.3521, 0.6707], ["O", 0.6508, 0.3559, 0.748], ["O", 0.5572, 0.0314, 0.8888], ["Ca", 0.636, 0.2511, 0.7853], ["Mg", 0.8234, 0.9757, 0.6062], ["Ca", 0.6337, 0.737, 0.8076], ["O", 0.818, 0.4073, 0.8075], ["Ca", 0.9989, 0.4075, 0.7802], ["O", 0.3676, 0.1715, 0.5938], ["Ca", 0.3209, 0.4985, 0.6196], ["O", 0.9874, 0.0109, 0.964], ["O", 0.2377, 0.283, 0.6484], ["Mg", 0.1744, 0.5024, 0.9496], ["Mg", 0.8264, 0.3795, 0.8439], ["Mg", 0.8291, 0.5028, 0.6135], ["O", 0.0218, 0.5297, 0.9609], ["O", 0.4904, 0.2481, 0.9143], ["Mg", 0.6318, 0.5194, 0.7583], ["Mg", 0.1447, 0.0011, 0.9494], ["O", 0.1469, 0.3322, 0.5939], ["O", 0.9452, 0.456, 0.695], ["O", 0.9631, 0.265, 0.7436], ["O", 0.5391, 0.5631, 0.8393], ["O", 0.4642, 0.9565, 0.639], ["Mg", 0.0016, 0.5079, 0.6577], ["O", 0.4849, 0.3395, 0.7046], ["O", 0.9903, 0.9814, 0.5923], ["Ca", 0.018, 0.0387, 0.6617], ["Ca", 0.2051, 0.7759, 0.7325], ["O", 0.2057, 0.189, 0.7424], ["O", 0.3855, 0.0187, 0.7425], ["Ca", 0.456, 0.9316, 0.7782], ["O", 0.4753, 0.2943, 0.8113], ["O", 0.3702, 0.6951, 0.8591], ["Ca", 0.4179, 0.3364, 0.8558], ["O", 0.2409, 0.4381, 0.7043], ["Mg", 0.5122, 0.2027, 0.7246], ["Ca", 0.3243, 0.3255, 0.9359], ["Mg", 0.0124, 0.8282, 0.6106], ["O", 0.9461, 0.3163, 0.8579], ["Ca", 0.6673, 0.4888, 0.9369], ["Mg", 0.4876, 0.8483, 0.6085], ["O", 0.1656, 0.574, 0.751], ["Ca", 0.4806, 0.9697, 0.6828], ["O", 0.3254, 0.1596, 0.9637], ["Ca", 0.4647, 0.3942, 0.6637], ["O", 0.9571, 0.862, 0.6887], ["Mg", 0.2196, 0.0292, 0.7558], ["Mg", 0.3231, 0.5699, 0.7696], ["O", 0.3246, 0.6755, 0.5952], ["Ca", 0.7435, 0.0521, 0.8135], ["Ca", 0.3557, 0.6497, 0.6816], ["Mg", 0.8943, 0.0886, 0.77], ["Ca", 0.7404, 0.4603, 0.7088], ["O", 0.4311, 0.4775, 0.7579], ["O", 0.8436, 0.0142, 0.9095], ["Ca", 0.3054, 0.0269, 0.9029], ["O", 0.5096, 0.6198, 0.6556], ["O", 0.8214, 0.9183, 0.7925], ["Ca", 0.1817, 0.1616, 0.6107], ["Ca", 0.782, 0.0999, 0.877], ["O", 0.6434, 0.8292, 0.5933], ["Ca", 0.7396, 0.0956, 0.7272], ["O", 0.5152, 0.0226, 0.9616], ["O", 0.6644, 0.3739, 0.8587], ["O", 0.657, 0.8388, 0.963], ["O", 0.0583, 0.8425, 0.7492], ["O", 0.9914, 0.4942, 0.5926], ["Mg", 0.0176, 0.6972, 0.9467], ["Ca", 0.109, 0.8158, 0.6678], ["Mg", 0.0804, 0.3139, 0.8295], ["O", 0.2643, 0.7899, 0.6912], ["Mg", 0.3502, 0.5491, 0.833], ["Mg", 0.4867, 0.9062, 0.8534], ["O", 0.9725, 0.1921, 0.6869], ["Ca", 0.952, 0.8205, 0.7883], ["O", 0.6878, 0.3375, 0.591], ["O", 0.6863, 0.0767, 0.7705], ["O", 0.8312, 0.1495, 0.5941], ["O", 0.7273, 0.615, 0.792], ["O", 0.6767, 0.9127, 0.8502], ["O", 0.4887, 0.4936, 0.5931], ["Mg", 0.5558, 0.2083, 0.8806], ["Ca", 0.5993, 0.9483, 0.932], ["Mg", 0.0744, 0.4371, 0.7215], ["O", 0.348, 0.6602, 0.9618], ["O", 0.9614, 0.2093, 0.8017], ["O", 0.8682, 0.3213, 0.6414], ["Mg", 0.5036, 0.1832, 0.9506], ["O", 0.816, 0.8978, 0.6409], ["O", 0.4991, 0.4872, 0.9629], ["Ca", 0.711, 0.7905, 0.6789], ["O", 0.8371, 0.6637, 0.9618], ["Ca", 0.823, 0.8308, 0.9388], ["O", 0.6429, 0.4446, 0.6358], ["Mg", 0.532, 0.3524, 0.6037], ["Mg", 0.3314, 0.9897, 0.6127], ["Ca", 0.0089, 0.9728, 0.89], ["Mg", 0.979, 0.3284, 0.6088], ["Ca", 0.6365, 0.7898, 0.7435], ["O", 0.2248, 0.4615, 0.8024], ["Mg", 0.5107, 0.6551, 0.9496], ["O", 0.1622, 0.3335, 0.9656], ["O", 0.0254, 0.8294, 0.9167], ["Ca", 0.2933, 0.2865, 0.7861], ["O", 0.4831, 0.75, 0.7782], ["O", 0.6083, 0.6679, 0.9162], ["O", 0.8689, 0.9805, 0.7361], ["Ca", 0.6642, 0.6643, 0.6197], ["O", 0.2383, 0.3719, 0.853], ["O", 0.1686, 0.1178, 0.9162], ["Mg", 0.035, 0.1593, 0.723], ["Ca", 0.6612, 0.1641, 0.618], ["O", 0.5021, 0.0164, 0.8203], ["O", 0.6704, 0.3365, 0.9637], ["O", 0.1741, 0.8311, 0.5925], ["O", 0.1721, 0.4103, 0.9168], ["Ca", 0.0158, 0.1887, 0.9355], ["O", 0.1602, 0.9741, 0.6362]]}, "structure_after_r2scan": {"lattice_angstrom": [[9.567, 5.524, 0.0], [-9.567, 5.524, 0.0], [0.0, 0.0, 50.44]], "sites_fractional": [["Ga", 0.9957, 0.4963, 0.5559], ["Ga", 0.1676, 0.8324, 0.5557], ["Ga", 0.9987, 0.9952, 0.556], ["Ga", 0.1627, 0.3324, 0.5579], ["Ga", 0.3301, 0.6655, 0.5579], ["Ga", 0.339, 0.1655, 0.5568], ["Ga", 0.4968, 0.4999, 0.5569], ["Ga", 0.6594, 0.8282, 0.5566], ["Ga", 0.4986, 0.0003, 0.5548], ["Ga", 0.6716, 0.3322, 0.5551], ["Ga", 0.8325, 0.6654, 0.5575], ["Ga", 0.8296, 0.1606, 0.5567], ["N", 0.1647, 0.6633, 0.5439], ["N", 0.3314, 0.9993, 0.5427], ["N", 0.1687, 0.1666, 0.5452], ["N", 0.3294, 0.4989, 0.5446], ["N", 0.4952, 0.8295, 0.5435], ["N", 0.5019, 0.3341, 0.544], ["N", 0.6652, 0.6649, 0.5442], ["N", 0.8303, 0.9948, 0.544], ["N", 0.6679, 0.1647, 0.5428], ["N", 0.8339, 0.5018, 0.5431], ["N", 0.9993, 0.8301, 0.5435], ["N", 0.9961, 0.3287, 0.5439], ["Ga", 0.1669, 0.6662, 0.5051], ["Ga", 0.3329, 0.0001, 0.5045], ["Ga", 0.1673, 0.1671, 0.5056], ["Ga", 0.3326, 0.5001, 0.5055], ["Ga", 0.4991, 0.8323, 0.5049], ["Ga", 0.5003, 0.3336, 0.5052], ["Ga", 0.6669, 0.6665, 0.5053], ["Ga", 0.8327, 0.9993, 0.5051], ["Ga", 0.6674, 0.1666, 0.5045], ["Ga", 0.8338, 0.501, 0.5048], ["Ga", 0.9997, 0.8325, 0.505], ["Ga", 0.9995, 0.3326, 0.5052], ["N", 0.0, 0.5, 0.4921], ["N", 0.1667, 0.8333, 0.4921], ["N", 0.0, 0.0, 0.4921], ["N", 0.1667, 0.3333, 0.4921], ["N", 0.3333, 0.6667, 0.4921], ["N", 0.3333, 0.1667, 0.4921], ["N", 0.5, 0.5, 0.4921], ["N", 0.6667, 0.8333, 0.4921], ["N", 0.5, 0.0, 0.4921], ["N", 0.6667, 0.3333, 0.4921], ["N", 0.8333, 0.6667, 0.4921], ["N", 0.8333, 0.1667, 0.4921], ["Ga", 0.0, 0.5, 0.4533], ["Ga", 0.1667, 0.8333, 0.4533], ["Ga", 0.0, 0.0, 0.4533], ["Ga", 0.1667, 0.3333, 0.4533], ["Ga", 0.3333, 0.6667, 0.4533], ["Ga", 0.3333, 0.1667, 0.4533], ["Ga", 0.5, 0.5, 0.4533], ["Ga", 0.6667, 0.8333, 0.4533], ["Ga", 0.5, 0.0, 0.4533], ["Ga", 0.6667, 0.3333, 0.4533], ["Ga", 0.8333, 0.6667, 0.4533], ["Ga", 0.8333, 0.1667, 0.4533], ["N", 0.1667, 0.6667, 0.4406], ["N", 0.3333, 1.0, 0.4406], ["N", 0.1667, 0.1667, 0.4406], ["N", 0.3333, 0.5, 0.4406], ["N", 0.5, 0.8333, 0.4406], ["N", 0.5, 0.3333, 0.4406], ["N", 0.6667, 0.6667, 0.4406], ["N", 0.8333, 1.0, 0.4406], ["N", 0.6667, 0.1667, 0.4406], ["N", 0.8333, 0.5, 0.4406], ["N", 0.0, 0.8333, 0.4406], ["N", 1.0, 0.3333, 0.4406], ["Ga", 0.1667, 0.6667, 0.4018], ["Ga", 0.3333, 1.0, 0.4018], ["Ga", 0.1667, 0.1667, 0.4018], ["Ga", 0.3333, 0.5, 0.4018], ["Ga", 0.5, 0.8333, 0.4018], ["Ga", 0.5, 0.3333, 0.4018], ["Ga", 0.6667, 0.6667, 0.4018], ["Ga", 0.8333, 1.0, 0.4018], ["Ga", 0.6667, 0.1667, 0.4018], ["Ga", 0.8333, 0.5, 0.4018], ["Ga", 0.0, 0.8333, 0.4018], ["Ga", 1.0, 0.3333, 0.4018], ["N", 0.0, 0.5, 0.3891], ["N", 0.1667, 0.8333, 0.3891], ["N", 0.0, 0.0, 0.3891], ["N", 0.1667, 0.3333, 0.3891], ["N", 0.3333, 0.6667, 0.3891], ["N", 0.3333, 0.1667, 0.3891], ["N", 0.5, 0.5, 0.3891], ["N", 0.6667, 0.8333, 0.3891], ["N", 0.5, 0.0, 0.3891], ["N", 0.6667, 0.3333, 0.3891], ["N", 0.8333, 0.6667, 0.3891], ["N", 0.8333, 0.1667, 0.3891], ["Ga", 0.0, 0.5, 0.3503], ["Ga", 0.1667, 0.8333, 0.3503], ["Ga", 0.0, 0.0, 0.3503], ["Ga", 0.1667, 0.3333, 0.3503], ["Ga", 0.3333, 0.6667, 0.3503], ["Ga", 0.3333, 0.1667, 0.3503], ["Ga", 0.5, 0.5, 0.3503], ["Ga", 0.6667, 0.8333, 0.3503], ["Ga", 0.5, 0.0, 0.3503], ["Ga", 0.6667, 0.3333, 0.3503], ["Ga", 0.8333, 0.6667, 0.3503], ["Ga", 0.8333, 0.1667, 0.3503], ["N", 0.1667, 0.6667, 0.3376], ["N", 0.3333, 1.0, 0.3376], ["N", 0.1667, 0.1667, 0.3376], ["N", 0.3333, 0.5, 0.3376], ["N", 0.5, 0.8333, 0.3376], ["N", 0.5, 0.3333, 0.3376], ["N", 0.6667, 0.6667, 0.3376], ["N", 0.8333, 1.0, 0.3376], ["N", 0.6667, 0.1667, 0.3376], ["N", 0.8333, 0.5, 0.3376], ["N", 0.0, 0.8333, 0.3376], ["N", 1.0, 0.3333, 0.3376], ["H", 0.3333, 1.0, 0.3174], ["H", 0.1667, 0.1667, 0.3174], ["H", 0.3333, 0.5, 0.3174], ["H", 0.5, 0.8333, 0.3174], ["H", 0.6667, 0.6667, 0.3174], ["H", 0.6667, 0.1667, 0.3174], ["H", 0.8333, 0.5, 0.3174], ["H", 0.0, 0.8333, 0.3174], ["H", 1.0, 0.3333, 0.3174], ["Ga", 0.0036, 0.5092, 0.9967], ["Ga", 0.1719, 0.8397, 0.9992], ["Ga", 0.9985, 0.0031, 0.9998], ["Ga", 0.1691, 0.333, 0.0005], ["Ga", 0.3382, 0.6712, 0.9982], ["Ga", 0.3352, 0.1693, 0.0011], ["Ga", 0.5012, 0.4955, 0.0002], ["Ga", 0.6664, 0.8374, 0.9993], ["Ga", 0.4997, 0.0041, 0.9993], ["Ga", 0.6729, 0.3402, 0.9992], ["Ga", 0.8356, 0.6704, 0.9975], ["Ga", 0.8346, 0.1713, 0.0072], ["N", 0.1717, 0.6709, 0.0115], ["N", 0.336, 0.0032, 0.0134], ["N", 0.1664, 0.1667, 0.0134], ["N", 0.3365, 0.5035, 0.0123], ["N", 0.5009, 0.8377, 0.0121], ["N", 0.5039, 0.3338, 0.0135], ["N", 0.6684, 0.6697, 0.0115], ["N", 0.8322, 0.002, 0.0131], ["N", 0.6671, 0.1702, 0.013], ["N", 0.8391, 0.5065, 0.0118], ["N", 0.0004, 0.8361, 0.012], ["N", 0.0021, 0.3407, 0.0121], ["Ga", 0.1678, 0.6676, 0.0505], ["Ga", 0.3332, 0.9999, 0.0515], ["Ga", 0.1668, 0.1664, 0.0516], ["Ga", 0.3346, 0.5015, 0.051], ["Ga", 0.4995, 0.8336, 0.0509], ["Ga", 0.5005, 0.3335, 0.0516], ["Ga", 0.6676, 0.6667, 0.0507], ["Ga", 0.8333, 0.9982, 0.0522], ["Ga", 0.6642, 0.1669, 0.0521], ["Ga", 0.8348, 0.5016, 0.0506], ["Ga", 0.9999, 0.8329, 0.0507], ["Ga", 0.0026, 0.3372, 0.0517], ["N", 0.0, 0.5, 0.0642], ["N", 0.1667, 0.8333, 0.0642], ["N", 0.0, 0.0, 0.0642], ["N", 0.1667, 0.3333, 0.0642], ["N", 0.3333, 0.6667, 0.0642], ["N", 0.3333, 0.1667, 0.0642], ["N", 0.5, 0.5, 0.0642], ["N", 0.6667, 0.8333, 0.0642], ["N", 0.5, 0.0, 0.0642], ["N", 0.6667, 0.3333, 0.0642], ["N", 0.8333, 0.6667, 0.0642], ["N", 0.8333, 0.1667, 0.0642], ["Ga", 0.0, 0.5, 0.103], ["Ga", 0.1667, 0.8333, 0.103], ["Ga", 0.0, 0.0, 0.103], ["Ga", 0.1667, 0.3333, 0.103], ["Ga", 0.3333, 0.6667, 0.103], ["Ga", 0.3333, 0.1667, 0.103], ["Ga", 0.5, 0.5, 0.103], ["Ga", 0.6667, 0.8333, 0.103], ["Ga", 0.5, 0.0, 0.103], ["Ga", 0.6667, 0.3333, 0.103], ["Ga", 0.8333, 0.6667, 0.103], ["Ga", 0.8333, 0.1667, 0.103], ["N", 0.1667, 0.6667, 0.1157], ["N", 0.3333, 1.0, 0.1157], ["N", 0.1667, 0.1667, 0.1157], ["N", 0.3333, 0.5, 0.1157], ["N", 0.5, 0.8333, 0.1157], ["N", 0.5, 0.3333, 0.1157], ["N", 0.6667, 0.6667, 0.1157], ["N", 0.8333, 1.0, 0.1157], ["N", 0.6667, 0.1667, 0.1157], ["N", 0.8333, 0.5, 0.1157], ["N", 0.0, 0.8333, 0.1157], ["N", 1.0, 0.3333, 0.1157], ["Ga", 0.1667, 0.6667, 0.1545], ["Ga", 0.3333, 1.0, 0.1545], ["Ga", 0.1667, 0.1667, 0.1545], ["Ga", 0.3333, 0.5, 0.1545], ["Ga", 0.5, 0.8333, 0.1545], ["Ga", 0.5, 0.3333, 0.1545], ["Ga", 0.6667, 0.6667, 0.1545], ["Ga", 0.8333, 1.0, 0.1545], ["Ga", 0.6667, 0.1667, 0.1545], ["Ga", 0.8333, 0.5, 0.1545], ["Ga", 0.0, 0.8333, 0.1545], ["Ga", 1.0, 0.3333, 0.1545], ["N", 0.0, 0.5, 0.1672], ["N", 0.1667, 0.8333, 0.1672], ["N", 0.0, 0.0, 0.1672], ["N", 0.1667, 0.3333, 0.1672], ["N", 0.3333, 0.6667, 0.1672], ["N", 0.3333, 0.1667, 0.1672], ["N", 0.5, 0.5, 0.1672], ["N", 0.6667, 0.8333, 0.1672], ["N", 0.5, 0.0, 0.1672], ["N", 0.6667, 0.3333, 0.1672], ["N", 0.8333, 0.6667, 0.1672], ["N", 0.8333, 0.1667, 0.1672], ["Ga", 0.0, 0.5, 0.206], ["Ga", 0.1667, 0.8333, 0.206], ["Ga", 0.0, 0.0, 0.206], ["Ga", 0.1667, 0.3333, 0.206], ["Ga", 0.3333, 0.6667, 0.206], ["Ga", 0.3333, 0.1667, 0.206], ["Ga", 0.5, 0.5, 0.206], ["Ga", 0.6667, 0.8333, 0.206], ["Ga", 0.5, 0.0, 0.206], ["Ga", 0.6667, 0.3333, 0.206], ["Ga", 0.8333, 0.6667, 0.206], ["Ga", 0.8333, 0.1667, 0.206], ["N", 0.1667, 0.6667, 0.2187], ["N", 0.3333, 1.0, 0.2187], ["N", 0.1667, 0.1667, 0.2187], ["N", 0.3333, 0.5, 0.2187], ["N", 0.5, 0.8333, 0.2187], ["N", 0.5, 0.3333, 0.2187], ["N", 0.6667, 0.6667, 0.2187], ["N", 0.8333, 1.0, 0.2187], ["N", 0.6667, 0.1667, 0.2187], ["N", 0.8333, 0.5, 0.2187], ["N", 0.0, 0.8333, 0.2187], ["N", 1.0, 0.3333, 0.2187], ["H", 0.3333, 1.0, 0.2389], ["H", 0.1667, 0.1667, 0.2389], ["H", 0.3333, 0.5, 0.2389], ["H", 0.5, 0.8333, 0.2389], ["H", 0.6667, 0.6667, 0.2389], ["H", 0.6667, 0.1667, 0.2389], ["H", 0.8333, 0.5, 0.2389], ["H", 0.0, 0.8333, 0.2389], ["H", 1.0, 0.3333, 0.2389], ["Mg", 0.1441, 0.6559, 0.6084], ["Mg", 0.3379, 0.3564, 0.7286], ["Ca", 0.5531, 0.7062, 0.8763], ["O", 0.6564, 0.1845, 0.7022], ["Mg", 0.8406, 0.262, 0.6819], ["O", 0.8387, 0.6673, 0.5943], ["O", 0.4938, 0.0033, 0.5904], ["O", 0.1798, 0.5149, 0.6514], ["O", 0.5818, 0.8471, 0.7071], ["Ca", 0.1409, 0.4789, 0.8802], ["O", 0.1614, 0.0259, 0.7957], ["Mg", 0.9166, 0.8314, 0.7266], ["Mg", 0.5888, 0.4424, 0.8283], ["Mg", 0.31, 0.0673, 0.8243], ["O", 0.7459, 0.6549, 0.7396], ["O", 0.0047, 0.6499, 0.6358], ["O", 0.173, 0.8588, 0.9632], ["O", 0.2933, 0.0771, 0.8654], ["Mg", 0.1486, 0.3456, 0.6714], ["O", 0.6438, 0.3423, 0.7533], ["O", 0.5197, 0.0078, 0.8888], ["Ca", 0.617, 0.2288, 0.7908], ["Mg", 0.8229, 0.9741, 0.6064], ["Ca", 0.6333, 0.7284, 0.8129], ["O", 0.8316, 0.3125, 0.8097], ["Ca", 0.999, 0.3814, 0.7774], ["O", 0.3645, 0.1696, 0.5942], ["Ca", 0.3206, 0.4955, 0.6207], ["O", 0.9854, 0.0108, 0.9635], ["O", 0.249, 0.285, 0.6492], ["Mg", 0.1799, 0.5023, 0.9489], ["Mg", 0.8062, 0.3545, 0.8447], ["Mg", 0.8273, 0.5008, 0.6136], ["O", 0.0305, 0.536, 0.9602], ["O", 0.4911, 0.2562, 0.914], ["Mg", 0.6106, 0.4967, 0.7639], ["Mg", 0.1534, 0.0145, 0.9515], ["O", 0.1458, 0.3292, 0.5947], ["O", 0.9465, 0.4674, 0.6949], ["O", 0.9532, 0.2851, 0.7381], ["O", 0.5083, 0.5506, 0.8444], ["O", 0.47, 0.9573, 0.6397], ["Mg", 0.0016, 0.503, 0.6575], ["O", 0.482, 0.3355, 0.7087], ["O", 0.9901, 0.98, 0.5926], ["Ca", 0.0123, 0.0268, 0.6631], ["Ca", 0.2148, 0.7868, 0.7323], ["O", 0.1779, 0.1778, 0.7469], ["O", 0.3782, 0.0173, 0.7465], ["Ca", 0.4362, 0.9067, 0.7812], ["O", 0.4186, 0.2726, 0.8178], ["O", 0.3464, 0.6879, 0.8608], ["Ca", 0.3572, 0.308, 0.8621], ["O", 0.2373, 0.4282, 0.7058], ["Mg", 0.5136, 0.1962, 0.728], ["Ca", 0.3294, 0.3248, 0.9358], ["Mg", 0.012, 0.8262, 0.611], ["O", 0.9239, 0.3011, 0.8626], ["Ca", 0.6719, 0.4894, 0.9363], ["Mg", 0.4878, 0.8473, 0.6087], ["O", 0.178, 0.5864, 0.7509], ["Ca", 0.4937, 0.9677, 0.6837], ["O", 0.3321, 0.1662, 0.9647], ["Ca", 0.4702, 0.3929, 0.6664], ["O", 0.9424, 0.8405, 0.689], ["Mg", 0.2144, 0.0253, 0.7584], ["Mg", 0.3228, 0.5697, 0.7717], ["O", 0.3233, 0.6733, 0.5956], ["Ca", 0.7721, 0.0542, 0.8077], ["Ca", 0.3567, 0.6443, 0.6832], ["Mg", 0.9862, 0.0401, 0.7747], ["Ca", 0.7462, 0.4589, 0.7152], ["O", 0.4139, 0.4595, 0.7618], ["O", 0.8663, 0.0077, 0.904], ["Ca", 0.2849, 0.9833, 0.9045], ["O", 0.5115, 0.6175, 0.657], ["O", 0.821, 0.8806, 0.7916], ["Ca", 0.18, 0.1582, 0.6122], ["Ca", 0.7584, 0.0773, 0.8776], ["O", 0.6432, 0.8268, 0.5935], ["Ca", 0.742, 0.0965, 0.7333], ["O", 0.5078, 0.025, 0.963], ["O", 0.6402, 0.3465, 0.8566], ["O", 0.6564, 0.8386, 0.9627], ["O", 0.059, 0.8373, 0.7496], ["O", 0.9892, 0.4897, 0.5928], ["Mg", 0.0235, 0.7023, 0.9455], ["Ca", 0.1081, 0.8069, 0.6684], ["Mg", 0.0465, 0.3125, 0.8293], ["O", 0.274, 0.7943, 0.6913], ["Mg", 0.328, 0.5454, 0.8344], ["Mg", 0.4617, 0.8947, 0.8512], ["O", 0.9736, 0.1852, 0.6858], ["Ca", 0.9121, 0.7442, 0.7842], ["O", 0.685, 0.3357, 0.5914], ["O", 0.6523, 0.058, 0.7733], ["O", 0.8287, 0.147, 0.5941], ["O", 0.7031, 0.5646, 0.7999], ["O", 0.6543, 0.9056, 0.8466], ["O", 0.4888, 0.4935, 0.5935], ["Mg", 0.5253, 0.1897, 0.88], ["Ca", 0.518, 0.887, 0.9371], ["Mg", 0.0813, 0.4565, 0.7205], ["O", 0.3574, 0.6694, 0.9603], ["O", 0.003, 0.1897, 0.7987], ["O", 0.8675, 0.3153, 0.6426], ["Mg", 0.5065, 0.1879, 0.95], ["O", 0.814, 0.8961, 0.6411], ["O", 0.5032, 0.4817, 0.9636], ["Ca", 0.7067, 0.7908, 0.6787], ["O", 0.8421, 0.6712, 0.9604], ["Ca", 0.8227, 0.8388, 0.9362], ["O", 0.6405, 0.4417, 0.6363], ["Mg", 0.529, 0.3503, 0.6045], ["Mg", 0.331, 0.9882, 0.613], ["Ca", 0.0381, 0.9803, 0.8859], ["Mg", 0.976, 0.3233, 0.6092], ["Ca", 0.652, 0.7999, 0.7491], ["O", 0.2046, 0.47, 0.8035], ["Mg", 0.519, 0.6481, 0.9509], ["O", 0.1608, 0.3318, 0.9648], ["O", 0.0477, 0.818, 0.9119], ["Ca", 0.2563, 0.2804, 0.7909], ["O", 0.4883, 0.7382, 0.7834], ["O", 0.6047, 0.6655, 0.9167], ["O", 0.8809, 0.9863, 0.7387], ["Ca", 0.6634, 0.6615, 0.6203], ["O", 0.2041, 0.3654, 0.8529], ["O", 0.1722, 0.1139, 0.9175], ["Mg", 0.0267, 0.1705, 0.7236], ["Ca", 0.6608, 0.1631, 0.6186], ["O", 0.4421, 0.9963, 0.8209], ["O", 0.676, 0.338, 0.9634], ["O", 0.1734, 0.8313, 0.5924], ["O", 0.1861, 0.414, 0.916], ["Ca", 0.0195, 0.1854, 0.9324], ["O", 0.1562, 0.9684, 0.6372]]}, "definitions": "The barrier for holes is the channel's valence edge less the insulator's, and that for electrons is the insulator's conduction edge less the channel's. By our own rule, the glass's valence edge passes over one filled level for every 20 anions, which in oxides usually puts it 0.2 to 0.7 eV under the highest, and with nitrogen can put it further. Its conduction edge passes over up to as many empty levels that are spread over fewer than ten atoms.", "run_times": ["r²SCAN and HSE06 on the channel's crystal (4 atoms): 11 s on 16 vCPUs (Intel Xeon).", "melt, quench and vibrations of the glass with PET-MAD, 6 runs (120 atoms): 2,224 to 3,639 s each on 4 vCPUs (AMD EPYC).", "r²SCAN relaxation of the glass in the DFT code, 6 runs (120 atoms): 100 to 439 s each on 16 vCPUs (AMD EPYC, Intel Xeon).", "levels of the glass in the DFT code, once with HSE06 and twice with dielectric-dependent PBE0, 6 runs (120 atoms): 294 to 620 s each on 16 vCPUs (AMD EPYC).", "melt and quench of the insulator on the channel with PET-MAD, 10 runs (305 atoms): 1,133 to 4,837 s each on 16 vCPUs (AMD EPYC, Intel Xeon).", "r²SCAN relaxation of the stack in the DFT code, 10 runs (395 atoms): 416 to 1,172 s each on 16 vCPUs (AMD EPYC, Intel Xeon)."]}